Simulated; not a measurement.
{"property": "formation energy of a set of charged defects, by several methods", "host": "BaF2", "host_structure": "fluorite-type", "defect": "Frenkel pair of F", "definition": "The energy to make a vacancy of F and an interstitial F, which was relaxed from the centre of an empty cube, with the defects far apart and fully charged.", "in_every_method": "The structures are r²SCAN's, in fixed supercells on the host's r²SCAN lattice, and the other methods' values are at those. A method shares the doubts of those that it builds on. There is no zero-point, thermal or spin–orbit term, and the two functionals have no added dispersion term. The supercells have no spin polarisation.", "check_against_measurements": "The measured energies were of five alkali halides and three fluorite-type fluorides, and are themselves unsure by 0.1 to 0.3 eV. None was of doubly charged defects, for which the error from the cell's size is likely to be several times as large.", "methods": [{"method": "r²SCAN", "program": "dft", "how": "Plane-wave PAW DFT at 520 eV, in 324 sites. The structures were relaxed with Γ alone, and the value is from single points with one mean-value k-point. It includes 0.29 eV for the periodic images, as point charges in r²SCAN's static permittivity of 7.7.", "known_error": "It missed 8 measured pair energies of halides by 0.20 eV on average (at worst 0.31 too low).", "formation_energy_eV": 1.78}, {"method": "HSE06", "program": "dft", "how": "r²SCAN's value, plus the change from r²SCAN to HSE06 in self-consistent single points, in 96 sites at 520 eV with one mean-value k-point.", "known_error": "It missed 8 measured pair energies of halides by 0.32 eV on average (at worst 0.52 too low).", "formation_energy_eV": 1.85}, {"method": "RPA+ on r²SCAN's orbitals", "program": "dft", "how": "r²SCAN's value, plus the change from r²SCAN to exact exchange with random-phase correlation and a local short-range correction, evaluated once on r²SCAN's orbitals. That is for the whole cell of 96 sites at 500 eV, without the cores' correlation, at the one k-point (½, ½, 0).", "known_error": "It missed 8 measured pair energies of halides by 0.12 eV on average (at worst 0.31 too high).", "formation_energy_eV": 1.89, "each_run_with_its_scf": ["73.9 minutes on 32 vCPUs, with 26 GiB", "81.7 minutes on 32 vCPUs, with 26 GiB", "35.5 minutes on 32 vCPUs, with 26 GiB"]}, {"method": "RPA+ on HSE06's orbitals", "program": "dft", "how": "HSE06's value, plus the change from HSE06 to exact exchange with random-phase correlation and a local short-range correction, evaluated once on HSE06's orbitals. That is for the whole cell of 96 sites at 500 eV, without the cores' correlation, at the one k-point (½, ½, 0).", "known_error": "It missed 8 measured pair energies of halides by 0.12 eV on average (at worst 0.31 too high).", "formation_energy_eV": 1.88, "each_run_with_its_scf": ["85.6 minutes on 32 vCPUs, with 32 GiB", "107.2 minutes on 32 vCPUs, with 32 GiB", "89.8 minutes on 32 vCPUs, with 33 GiB"]}, {"method": "CCSD(T) embedded in RPA+", "program": "dft", "how": "The value in RPA+ on HSE06's orbitals, plus the change when coupled cluster with singles, doubles and perturbative triples replaces it for 40 electrons on and around 1 F and 4 Ba, and in turn for 64 electrons on and around 8 F in the perfect crystal, and for the same region with its defect, in the same cell and at the same k-point. It keeps about 8 to 11 virtual natural orbitals for each occupied one, with an MP2 correction for more. The rest of the crystal stays in RPA+.", "known_error": "It missed 8 measured pair energies of halides by 0.26 eV on average (at worst 0.57 too low). That is further than RPA+ or r²SCAN, partly from its few virtual orbitals: 18 for each occupied one raised NaCl's by 0.27 eV, though 20 hardly moved LiF's.", "doubts": ["Some of these results are doubtful; see the notes after them."], "formation_energy_eV": 1.8, "each_run_with_its_scf_and_rpa": ["66.4 minutes on 32 vCPUs, with 38 GiB", "179.3 minutes on 32 vCPUs, with 33 GiB", "107.1 minutes on 32 vCPUs, with 40 GiB", "155.6 minutes on 60 vCPUs, with 48 GiB"], "notes_on_the_results": {"doubts": ["Each defect's region reaches only its nearest neighbours, which are cations for one and anions for the other, though the next ions are only 15% further away in the perfect crystal. So the two regions' errors needn't cancel, and no larger region was tried."]}}], "warnings_in_those_runs": {"correlation_precision": "With these settings, the correlated method runs partly below double precision."}, "structures": {"about": "r²SCAN's places in the smaller cell, in Å, of the atoms near the change, in the perfect crystal and then with each defect. A star marks CCSD(T)'s region.", "unit_cell_ang": [[6.195, 0.0, 0.0], [0.0, 6.195, 0.0], [0.0, 0.0, 6.195]], "supercell_ang": [[12.389, 0.0, 0.0], [0.0, 12.389, 0.0], [0.0, 0.0, 12.389]], "atoms": [["F* 0.00 0.00 0.00 → absent", "Ba* -1.55 -1.55 -1.55 → -1.65 -1.65 -1.65", "Ba* -1.55 1.55 1.55 → -1.65 1.65 1.65", "Ba* 1.55 -1.55 1.55 → 1.65 -1.65 1.65", "Ba* 1.55 1.55 -1.55 → 1.65 1.65 -1.65", "F 3.10 0.00 0.00 → 2.92 0.00 0.00", "F 0.00 0.00 3.10 → 0.00 0.00 2.91", "F 0.00 -3.10 0.00 → 0.00 -2.92 0.00", "F 0.00 3.10 0.00 → 0.00 2.92 0.00", "F -3.10 0.00 0.00 → -2.92 0.00 0.00", "F 0.00 0.00 -3.10 → 0.00 0.00 -2.92"], ["F* absent → 0.00 0.00 0.00", "F* -1.55 -1.55 -1.55 → -1.63 -1.64 -1.64", "F* -1.55 1.55 -1.55 → -1.63 1.64 -1.64", "F* -1.55 1.55 1.55 → -1.63 1.64 1.64", "F* 1.55 -1.55 -1.55 → 1.64 -1.63 -1.64", "F* -1.55 -1.55 1.55 → -1.63 -1.63 1.64", "F* 1.55 1.55 -1.55 → 1.64 1.64 -1.64", "F* 1.55 1.55 1.55 → 1.64 1.64 1.64", "F* 1.55 -1.55 1.55 → 1.64 -1.63 1.64", "Ba -3.10 0.00 0.00 → -2.95 0.00 0.00", "Ba 0.00 -3.10 0.00 → 0.00 -2.95 0.00", "Ba 0.00 0.00 3.10 → 0.00 0.00 2.96", "Ba 0.00 0.00 -3.10 → 0.00 0.00 -2.96", "Ba 0.00 3.10 0.00 → 0.00 2.96 0.00", "Ba 3.10 0.00 0.00 → 2.96 0.00 0.00"]]}, "run_times": ["r²SCAN relaxation of the crystal, in the DFT code (12 atoms): 19 s on 16 vCPUs (AMD EPYC).", "r²SCAN relaxation, in the DFT code, 4 runs (95 to 325 atoms): 27 to 161 s each on 16 vCPUs (AMD EPYC).", "r²SCAN single point, in the DFT code, 6 runs (95 to 325 atoms): 15 to 338 s each on 16 vCPUs (AMD EPYC, Intel Xeon).", "HSE06 single point, in the DFT code, 3 runs (95 to 97 atoms): 87 to 96 s each on 16 vCPUs (AMD EPYC).", "RPA+ single point, in the DFT code, 6 runs (95 to 97 atoms): 2,129 to 6,433 s each on 32 vCPUs (Intel Xeon).", "CCSD(T) within RPA+ single point, in the DFT code, 3 runs (95 to 96 atoms): 3,986 to 10,762 s each on 32 vCPUs (AMD EPYC, Intel Xeon).", "CCSD(T) within RPA+ single point, in the DFT code (97 atoms): 9,336 s on 60 vCPUs (Intel Xeon)."]}